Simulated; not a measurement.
{"formula": "HfNb3Al2C2", "space_group": "P3m1", "property": "plasma frequency and Fermi velocity", "method": {"name": "r²SCAN", "program": "The DFT code and BoltzTraP2 26.3.1", "known_error": "In our tests on 28 metals, its plasma frequencies missed the measured ones by 13% in the median and were mostly too high, most of all in the magnets Fe and FeSn, at 1.7 and 2.6 times the measured."}, "notes": ["BoltzTraP2 interpolated the bands from 550 irreducible k-points. The sums over the Fermi surface are at 300 K, without spin–orbit coupling. The plasma frequency is Drude's, unscreened. All electrons are taken to have one mean free path λ, which isn't calculated. Correlations that make electrons heavier are left out."], "structure": {"cell": {"a": 3.135, "c": 14.084}, "sites": [["Hf", "1a", 0, 0, 0], ["Nb", "1a", 0, 0, 0.3264], ["Nb", "1b", "1/3", "2/3", 0.502], ["Nb", "1b", "1/3", "2/3", 0.819], ["Al", "1a", 0, 0, 0.6601], ["Al", "1b", "1/3", "2/3", 0.1682], ["C", "1c", "2/3", "1/3", 0.414], ["C", "1c", "2/3", "1/3", 0.9072]], "relaxed_in": "r²SCAN", "starting_structure": "a calculated one, made by putting other elements into a structure from the Materials Project or the Crystallography Open Database and relaxing it with the learned potential PET-OMat"}, "values": {"plasma_frequency_eV": 3.53, "rms_fermi_velocity_1e5_m_per_s": 4.39, "resistivity_times_mean_free_path_1e-16_ohm_m2": 19.6, "lowest_plasma_frequency_eV": 2.07, "highest_plasma_frequency_eV": 4.06, "resistivity_times_mean_free_path_along_best_axis_1e-16_ohm_m2": 15.4, "resistivity_times_mean_free_path_along_worst_axis_1e-16_ohm_m2": 43.8}, "ground_state": {"method": "r²SCAN", "program": "dft", "energy_above_hull_meV_per_atom": 45, "magnetic_order": "none"}, "notes_on_the_results": {"notes": ["The plasma frequency is 4.06 eV in the ab plane and 2.07 along c, with a root mean square of 3.53. On their own k-mesh, these sums have 0.37 states per eV and atom at the Fermi level.", "The resistivity times λ is 15.4 × 10⁻¹⁶ Ω m² in the ab plane and 43.8 along c, with a harmonic mean of 19.6."]}, "run_times": {"this_property": ["r²SCAN single point with band energies, 2 runs (8 atoms, 441 k-points): 20 s (bands at 100 k-points) and 26 s (bands at 181 k-points) on 4 vCPUs (AMD EPYC).", "r²SCAN single point with band energies, 3 runs (8 atoms, 441 k-points): from 10 s (bands at 550 k-points) to 16 s (bands at 320 k-points) on 16 vCPUs (AMD EPYC), summing to 39 s.", "BoltzTraP2, band interpolation and Boltzmann transport, 3 runs (8 atoms, 5 bands): from 4 s (100 irreducible k-points) to 5 s (550 irreducible k-points) on 4 vCPUs (AMD EPYC), summing to 14 s.", "Together these used 14 vCPU-minutes."]}}